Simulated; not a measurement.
{"formula": "LaTiVO6", "space_group": "P3", "property": "effective masses", "method": {"name": "r²SCAN without spin–orbit coupling or phonons, as the bare bands' conductivity masses, averaged over each edge's carriers at 300 K", "program": "The DFT code and BoltzTraP2 26.3.1"}, "notes": ["A carrier's mass is the harmonic mean over directions.", "The distance to the next band is the least at one k-point, among the states within 0.1 eV of the edge.", "The remaining notes are on the crystal's structure and ground state.", "In our tests on thirteen oxides of pentavalent V, the gap in r²SCAN was from 13% narrower than the measured one to 30% wider, and more often wider."], "caution": "Some of these results are doubtful; see the notes after them.", "structure": {"cell": {"a": 5.074, "c": 5.185}, "sites": [["La", "1a", 0, 0, 0], ["Ti", "1b", "1/3", "2/3", 0.4402], ["V", "1c", "2/3", "1/3", 0.5307], ["O", "3d", 0.3833, 0.0112, 0.6907], ["O", "3d", 0.3832, 0.3724, 0.2756]], "relaxed_in": "r²SCAN", "starting_structure": "a calculated one from the Alexandria database"}, "values": {"electron_mass_mₑ": 18, "electron_masses_by_direction_mₑ": {"in the ab plane": 15, "along c": 26}, "electron_density_of_states_mass_mₑ": 30, "effective_density_of_conduction_states_at_300_K_per_cm3": 4.2e+21, "conduction_bottom_at": "L", "distance_to_the_next_conduction_band_eV": 0.03, "hole_mass_mₑ": 2.4, "hole_masses_by_direction_mₑ": {"in the ab plane": 2.3, "along c": 2.5}, "hole_density_of_states_mass_mₑ": 3.1, "effective_density_of_valence_states_at_300_K_per_cm3": 1.3e+20, "valence_top_at": "Γ", "distance_to_the_next_valence_band_eV": 0.12}, "ground_state": {"method": "r²SCAN", "program": "dft", "energy_above_hull_meV_per_atom": 94, "magnetic_order": "none"}, "notes_on_the_results": {"on_the_method": {"known_error": "We have no test on bands as narrow as its electrons', whose masses depend strongly on the functional, and whose real carriers often hop as small polarons, while in our tests the holes' masses of nine semiconductors were 13% off HSE06's."}}, "run_times": {"this_property": ["r²SCAN single point with band energies, 2 runs (9 atoms, 96 k-points): 11 s (bands at 78 k-points) and 13 s (bands at 90 k-points) on 4 vCPUs (AMD EPYC).", "r²SCAN single point with band energies, 3 runs (9 atoms, 96 k-points): from 9 s (bands at 301 k-points) to 12 s (bands at 320 k-points) on 16 vCPUs (AMD EPYC), summing to 32 s.", "BoltzTraP2, band interpolation and Boltzmann transport (9 atoms, 6 bands, 433 irreducible k-points): 13 s on 4 vCPUs (AMD EPYC).", "Together these used 11 vCPU-minutes."]}}